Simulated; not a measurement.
{"formula": "Sr2AlGeP", "space_group": "P2_1/m", "property": "point defect", "of": {"defect": "Ge on P's site"}, "method": {"name": "r²SCAN+rVV10 supercell at one k-point, searched from several starting structures in PBEsol, corrected for its size, and set against HSE06's band edges", "program": "VASP 6.6.1, with our DFT code for the band edges and the permittivity, and pydefect 0.10.1 for the correction"}, "notes": ["Charges from +1 to −1 were calculated, in a supercell of 50 atoms whose images lie 10.9 Å apart. There, at one mean-value k-point, away from Γ, VASP relaxed nine defect structures with PBEsol, and then, with r²SCAN+rVV10, the best at each charge that the defect held. A relaxation stops, often at its first step in the second functional, once it is predicted to gain under 4 meV more in the first or 8 meV in the second, and that gain is counted. One that runs out of steps may have up to 50 meV left. The size correction (after Kumagai and Oba) uses a static permittivity of 17 to 22 by axis.", "Only the nearest neighbours are listed, so longer bonds may be left out."], "caution": "Some of these results are doubtful; see the notes after them.", "values": {"host_band_gap_eV": 0.68, "stable_charges": [0, -1], "transition_levels": [{"charges": "0/-1", "above_valence_band_eV": 0.5, "below_conduction_band_eV": 0.18}], "formation_energy_with_fermi_level_at_valence_band_top_eV": {"+1": 1.03, "0": 0.89, "-1": 1.39}, "formation_energy_with_fermi_level_in_mid_gap_eV": 0.89, "growth_for_these_energies": {"favours_the_defect": "most", "chemical_potentials_from_elements_at_0_K_eV": {"Ge": -0.59, "P": -1.98}, "in_equilibrium_with": ["the phases into which the crystal would decompose, in its place", "solid Sr₃AlP₃ (structure by analogy)", "solid SrGe from the Materials Project", "solid SrAlGe (structure by analogy)"]}, "unpaired_electrons": {"0": 1, "-1": 0}, "capture_of_a_carrier": {"charge_before": -1, "captures": "hole", "zero_phonon_line_eV": 0.5, "relaxation_energy_eV": 0.18, "mean_phonon_energy_meV": 22, "huang_rhys_factor": 8.1, "classical_barrier_to_nonradiative_capture_eV": 0.14, "emission_peak_if_radiative_eV": 0.32, "emission_width_at_300_K_eV": 0.23}}, "structure": {"cell": {"a": 7.521, "b": 4.246, "c": 9.296, "beta": 107.16}, "sites": [["Sr", "2e", 0.176, 0.25, 0.4004], ["Sr", "2e", 0.2295, 0.25, 0.9625], ["Al", "2e", 0.5078, 0.25, 0.7311], ["Ge", "2e", 0.6812, 0.25, 0.3031], ["P", "2e", 0.8235, 0.25, 0.8238]], "relaxed_in": "r²SCAN+rVV10", "starting_structure": "a calculated one from the Alexandria database"}, "ground_state": {"method": "r²SCAN+rVV10", "program": "our DFT code", "energy_above_hull_meV_per_atom": 47, "magnetic_order": "none"}, "notes_on_the_results": {"notes": ["Aligned by the mean electrostatic potential, HSE06's valence-band top lies 0.20 eV below r²SCAN+rVV10's, and its conduction-band bottom 0.09 eV above r²SCAN+rVV10's, whose gap is 0.40 eV with the supercell's settings. Unless it is said below, a deep level stays put while those edges move, so its depth changes by that edge's shift.", "No positive state was found to be stable in the gap (though the crossing (+1/0) lies only 0.15 eV inside the valence band).", "At a charge of −1, it has 1 Al at 2.36 Å and 5 Sr at 2.92 to 3.05 Å, where P had 1 Al at 2.27 Å and 5 Sr at 2.94 to 3.01 Å. At a charge of 0, with one unpaired electron and 55% of the atoms' spin on one Ge, it has 1 Al at 2.38 Å and 5 Sr at 3.00 to 3.10 Å, where P had 1 Al at 2.27 Å and 5 Sr at 2.94 to 3.01 Å.", "These energies put the crystal 47 meV per atom above its competing phases of other formulas, so it is taken as level with them, which narrows the chemical potentials' range or fixes them.", "At a charge of −1 the defect can capture a hole from the valence-band top, which frees 0.50 eV. The atoms then move, by 2.1 amu^½ Å in mass-weighted distance, and give 0.18 eV to phonons, so the emission peaks at 0.32 eV. Of that relaxation, 0.06 eV is the correction for the cell's size, mostly for the ions' polarisation beyond it. The motion and its forces are only those within the cell. By the forces that set off that motion, the phonons' mean energy is 22 meV, and so the Huang–Rhys factor is 8.1. That makes the band 0.15 eV wide at half its height in the cold, and 0.23 eV at 300 K. The two states' parabolas cross 0.14 eV up, which is the classical barrier to capture without light. Any error in HSE06's gap passes into these energies. Stiff modes rule the phonons' mean energy, so the Huang–Rhys factor is a lower bound. In our tests in GaN, this method's emission peaks were 0.15 to 0.9 eV too low.", "Not every starting structure settled in the search for a distortion that traps a hole at a charge of −1, so a lower state at a charge of 0 may have been missed.", "The remaining notes are on the crystal's structure and ground state.", "In r²SCAN+rVV10, a gap as narrow as this crystal's is often half the real one, or less."], "on_the_method": {"known_error": "This sort of defect wasn't checked systematically, but donors' levels deeper than 0.1 eV were 0.4 eV from measured ones on average, and anion vacancies' 0.6 eV; formation energies were 0.5 eV off for Schottky and Frenkel pairs, nearly all in halides, and a like calculation of neutral oxygen vacancies was 0.8 eV off."}}, "run_times": {"this_property": ["Our DFT code, r²SCAN single point, 2 runs (10 atoms): 9 s (36 k-points) and 24 s (144 k-points) on 4 vCPUs (AMD EPYC).", "Our DFT code, r²SCAN single point with band energies (10 atoms, 84 k-points, bands at 142 k-points): 16 s on 16 vCPUs (AMD EPYC).", "Our DFT code, r²SCAN single point with band energies, 3 runs (10 atoms, 84 k-points): from 18 s to 19 s (both of those: bands at 30 k-points) on 4 vCPUs (AMD EPYC), summing to 55 s.", "Our DFT code, HSE06 single point with band energies (10 atoms, 48 k-points, bands at 4 k-points): 1.9 min on 16 vCPUs (Intel Xeon).", "Our DFT code, r²SCAN single point with band energies (10 atoms, 72 k-points, bands at 4 k-points): 12 s on 4 vCPUs (Intel Xeon).", "Our DFT code, r²SCAN DFPT Γ-point phonons, permittivity and Born charges with their ground state (10 atoms, 84 k-points, 360-point k-mesh for the density and further k-points of its own for the field's response): 4.4 min on 16 vCPUs (Intel Xeon).", "pydefect, finite-size charge corrections, 11 runs: 2 s each on 4 vCPUs, summing to 22 s.", "Its runs, timed or not, include those on the perfect crystal, and any on an element, but not those behind its hull of competing phases."]}}